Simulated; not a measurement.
{"formula": "HfAuZn11", "space_group": "C2/m", "property": "optical response and colour of a metal", "method": {"name": "r²SCAN", "program": "dft", "known_error": "In our tests on 21 metals, its reflectance near 633 nm missed the measured one by 4 percentage points in the median, but by 19 to 28 in copper, TiN and AuAl₂, and in an earlier test by 38 in VN."}, "notes": ["The spectrum is that of independent particles, without local fields or spin–orbit coupling. The free electrons' damping isn't calculated, but taken as 0.1 eV. The transitions between bands are smeared by 0.1 eV, and their lifetimes, which would smooth peaks and dips, are left out.", "A reflectance is a flat surface's at normal incidence, and the colour is that of its mirror reflection in daylight. They and ε are means over polarisations. The film is free-standing and has that mean ε, and the sunlight is AM1.5G. The sphere is far smaller than the wavelength, and a value for a range is a mean over photon energy. The dip is the lowest clear local minimum from 390 to 750 nm, and its place is only rough.", "The lowest plasmon is taken as the first energy at which ε₁ rises through zero with an ε₂ under 2, or under 5 if that zero is sharp. The strongest peak of energy loss can lie far higher. Over 8 eV ε₁ often grazes zero, so the plasmon can be many eV wide, and another zero could have counted. Its energy hasn't been tested against measurement."], "values": {"unscreened_plasma_energy_of_free_electrons_eV": 5.23, "least_unscreened_plasma_energy_over_polarisations_eV": 4.41, "polarisation_of_plasmon_and_onset": "in the direction in which the crystal conducts best", "lowest_plasmon_eV": 12.8, "interband_onset_eV": null, "reflectance_percent": {"450 nm": 59, "550 nm": 58, "633 nm": 60, "650 nm": 60}, "permittivity_at_633_nm": {"ε1": -1.9, "ε2": 28}, "dip_in_reflectance": {"wavelength_nm": 490, "reflectance_percent": 57}, "interband_ε2": {"0.5 eV": 81, "0.75 eV": 61, "1 eV": 44, "1.25 eV": 30, "1.5 eV": 26, "2 eV": 27, "3 eV": 25, "5 eV": 5.3}, "plasmonic_quality_−ε1/ε2_at_633_nm": 0.07, "colour_CIELAB": {"L*": 81, "a*": 2, "b*": -1, "C*": 2}, "sunlight_absorbed_by_an_opaque_piece_percent": 35, "daylight_through_a_10_nm_film_percent": 17, "width_of_hyperbolic_range_eV": 0.0, "absorption_of_a_small_sphere_in_water_um2_per_um3": {"400 to 700 nm": 10, "700 to 1350 nm": 4.4}, "mean_interband_ε2_from_800_to_2500_nm": 46}, "structure": {"cell": {"a": 5.159, "b": 12.215, "c": 6.666, "beta": 112.82}, "sites": [["Hf", "2a", 0, 0, 0], ["Au", "2d", 0, 0.5, 0.5], ["Zn", "2c", 0, 0, 0.5], ["Zn", "4e", 0.25, 0.25, 0], ["Zn", "8j", 0.1143, 0.3936, 0.2072], ["Zn", "8j", 0.1684, 0.1776, 0.3484]], "relaxed_in": "r²SCAN", "starting_structure": "a calculated one from the Alexandria database"}, "ground_state": {"method": "r²SCAN", "program": "dft", "energy_above_hull_meV_per_atom": 32, "magnetic_order": "none"}, "notes_on_the_results": {"notes": ["The free electrons' plasma energy is 5.23 eV (6.3 at 9° from a, 4.8 nearly perpendicular to the ab plane and 4.4 along b). The plasmon is given for light polarised in the direction in which the crystal conducts best. With the transitions between bands, the lowest plasmon lies at 12.80 eV, where that polarisation's ε₁ rises through zero and ε₂, with the free electrons' part, is 1.0.", "For light polarised in the direction in which the crystal conducts best, the ε₂ of the transitions between bands is already over 1 at 0.3 eV, the lowest energy that is looked at, so no onset is given. A clear window, in which it stays under 1 just above the plasmon, is looked for only where the plasmon lies under 5 eV.", "At 633 nm, by axis, ε is −6.0 + 27i at 14° from a, −0.43 + 26i at 37° from c and 0.91 + 30i along b. Depending on the polarisation, the reflectance runs from 59 to 62%, a contrast of 4 points by the unrounded values.", "The absorption of a small sphere of it in water has no strong, clear peak between 0.5 and 5 eV, but rises to 60 μm² per μm³ by 5 eV. The sphere's plasmon needs ε₁ near −3.5 and a small ε₂.", "From 1.43 eV to 2.11 eV, ε₁ is negative for one polarisation and positive for another, and that is the widest of several such stretches. But to count as hyperbolic it has to be larger in size than ε₂ in both, and no such range is 0.05 eV wide. Within that stretch it comes nearest at 1.60 eV, where ε is −7.3 + 25i at 10° from a and 4.8 + 30i along b."]}, "run_times": {"this_property": ["r²SCAN single point with independent-particle optics (13 atoms, 375 k-points, 156 bands, k·p interpolation between the k-points): 82 s on 16 vCPUs (Intel Xeon)."]}}